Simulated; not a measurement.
{"formula": "AgVTe4", "space_group": "C2/m", "property": "band gap", "method": {"name": "HSE06, without phonons or spin–orbit coupling", "program": "dft", "known_error": "In our tests HSE06 left no gap in two magnets that are measured to have one of about 1 eV or more."}, "notes": ["The calculation keeps the crystal's symmetry, so it could miss a gap that needs orbitals or charges to order, or atoms to pair.", "The remaining notes are on the crystal's structure and ground state.", "r²SCAN+rVV10 can give a metal moments that are too large, or that the real one lacks, and can choose the wrong order."], "values": {"band_gap_eV": 0.0}, "structure": {"cell": {"a": 13.396, "b": 3.907, "c": 7.731, "beta": 125.1}, "sites": [["Ag", "2a", 0, 0, 0], ["V", "2d", 0, 0.5, 0.5], ["Te", "4i", 0.116, 0, 0.8068], ["Te", "4i", 0.3476, 0, 0.6291]], "relaxed_in": "r²SCAN+rVV10", "starting_structure": "a calculated one from the Alexandria database"}, "ground_state": {"method": "r²SCAN+rVV10", "program": "dft", "energy_above_hull_meV_per_atom": 82, "band_gap_eV": 0.0, "band_gap_with_spin_orbit_eV": 0.0, "magnetic_order": "antiferromagnetic"}, "notes_on_the_results": {"notes": ["The valence and conduction bands overlap, by at least 0.58 eV."]}, "run_times": {"this_property": ["HSE06 single point with band energies (12 atoms, 54 k-points, bands at 13 k-points, spin-polarised): 2.0 min on 16 vCPUs (AMD EPYC).", "HSE06 single point with band energies (12 atoms, 54 k-points, bands at 13 k-points, spin-polarised): 88 s on 32 vCPUs (Intel Xeon).", "PBEsol+U single point, 2 runs (12 atoms, 12 k-points, spin-polarised): 8 to 9 s each on 4 vCPUs (AMD EPYC).", "PBEsol+U search for the lowest filling of the orbitals (12 atoms, 12 k-points, spin-polarised, light settings): 9 s on 4 vCPUs (AMD EPYC).", "Together these used 81 vCPU-minutes."]}}